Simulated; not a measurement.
{"material": "amorphous Ge₉Se₉₁", "nominal_atomic_percent": {"Ge": 9.0, "Se": 91.0}, "how_its_cells_were_made": "A learned potential (a NEP) cooled 6 melts of about 100 atoms (starting temperature 1200 K) at 0.7 K/ps, under 0.3 GPa, and another, PET-MAD, annealed them. VASP, in r²SCAN+rVV10 without spin, then relaxed each glass's atoms and volume at 0 K. The melts were cooled under a load, which was chosen to bring six trial glasses near their measured densities. So fast a quench leaves more disorder than a real glass has, and the composition may really crystallise or unmix.", "cell": "Number 2 of 6. One cell's values scatter about the glass's.", "atoms_in_the_cell": {"Ge": 9, "Se": 91}, "structure": {"method": "A learned potential's quench, last relaxed in r²SCAN+rVV10 by our DFT code.", "cubic_cell_side_angstrom": 14.634, "positions_angstrom": {"Ge": [[13.25, 7.57, 8.54], [0.46, 10.38, 9.34], [6.59, 12.96, 9.26], [2.85, 2.54, 4.3], [5.05, 2.86, 6.98], [9.03, 9.48, 14.06], [1.53, 8.39, 0.5], [0.57, 12.12, 2.37], [6.09, 9.46, 8.5]], "Se": [[10.38, 12.47, 9.8], [12.81, 2.58, 1.99], [8.72, 14.07, 9.43], [5.0, 2.34, 0.91], [2.82, 6.17, 6.17], [7.7, 7.72, 8.31], [9.44, 13.09, 4.24], [1.26, 12.85, 7.08], [6.4, 13.3, 13.12], [1.64, 2.26, 6.33], [11.06, 2.04, 13.6], [4.99, 4.85, 8.28], [11.4, 8.38, 2.94], [13.2, 13.22, 5.19], [10.35, 3.34, 4.83], [5.51, 0.06, 4.29], [11.79, 9.43, 8.66], [8.11, 3.28, 8.72], [4.24, 13.16, 12.01], [7.28, 1.32, 3.34], [14.5, 10.18, 3.55], [12.21, 0.61, 12.14], [14.4, 2.42, 9.73], [10.48, 6.07, 7.46], [0.47, 8.07, 9.95], [3.92, 8.51, 9.01], [3.18, 9.83, 14.15], [11.41, 9.1, 5.17], [6.28, 6.58, 1.92], [10.38, 9.67, 12.09], [11.59, 5.22, 5.57], [14.01, 6.49, 13.11], [3.23, 13.27, 0.13], [9.58, 11.11, 1.1], [11.72, 10.36, 1.7], [0.59, 5.43, 6.76], [7.94, 8.05, 2.64], [6.22, 3.83, 10.03], [6.37, 11.84, 0.29], [7.31, 2.22, 12.64], [2.95, 11.97, 2.16], [11.5, 4.46, 1.55], [10.35, 6.5, 12.65], [4.43, 9.18, 3.01], [14.0, 7.35, 6.26], [8.93, 1.05, 13.85], [10.53, 12.06, 12.1], [3.06, 1.94, 12.38], [3.41, 1.21, 7.47], [7.04, 1.6, 7.44], [8.37, 5.72, 11.58], [7.92, 7.89, 5.96], [6.69, 10.87, 10.33], [1.4, 8.5, 2.9], [5.13, 14.56, 10.33], [14.58, 4.58, 10.84], [9.23, 9.82, 5.6], [2.79, 2.51, 14.61], [6.67, 9.72, 13.91], [3.47, 0.5, 3.21], [11.15, 14.32, 5.3], [2.11, 4.7, 9.91], [12.21, 1.74, 10.05], [14.51, 11.52, 11.34], [6.18, 10.64, 6.43], [6.64, 10.04, 3.08], [9.48, 7.2, 0.1], [14.0, 3.37, 3.88], [6.35, 3.72, 14.19], [12.1, 5.58, 9.12], [3.0, 8.37, 6.82], [9.49, 4.03, 2.78], [14.43, 14.12, 8.62], [1.07, 14.15, 14.55], [4.9, 3.67, 4.74], [4.82, 6.96, 3.72], [13.44, 10.8, 7.66], [1.48, 4.05, 3.05], [14.37, 12.2, 0.14], [5.42, 12.73, 7.2], [3.53, 4.19, 11.71], [2.39, 6.19, 0.24], [3.47, 8.58, 12.18], [5.02, 6.88, 12.55], [13.98, 8.6, 14.22], [7.09, 7.68, 11.48], [2.45, 11.4, 8.46], [14.59, 14.14, 3.49], [0.74, 13.64, 10.66], [0.25, 5.18, 0.19], [8.71, 14.33, 2.4]]}}, "density": {"method": "The volume that VASP's r²SCAN+rVV10 gave after the learned potential's quench.", "known_error": "It was about 4% under the measured density in 32 chalcogenide glasses and films.", "g_per_cm3": 4.15}, "thermal_conductivity": {"method": "Calculated by the harmonic theory of Allen and Feldman, in r²SCAN+rVV10 without spin, by our plane-wave PAW DFT code. That relaxed the cell's atoms again at its volume, to 0.003 eV/Å, and found its force constants by perturbation theory, at 300 eV and Γ. They were interpolated to 4×4×4 wavevectors, with the long-ranged forces of the Born charges. A mode's diffusivity sums its couplings to the others by the heat flux, and we gave that sum's delta function a Gaussian's standard deviation of 0.36 meV, which is four spacings of the lower half of the modes. The modes have Bose–Einstein statistics, and the structure is frozen at every temperature. Anharmonicity, the long free paths of sound waves, any electrons' heat and a film's interfaces are left out.", "known_error": "It usually reads low, and it failed its check on changes. For about 35 chalcogenide glasses and films at room temperature, it gave a median of about 0.75 of the measured value, and 0.6 to 1.15 for eight in ten. Most bulk selenides read about 0.7, as did Ge₂Sb₂Te₅, the best-measured film, while one laboratory's films and two Te-rich glasses mostly read high. It followed the changes among bulk Ge–Ga–Se glasses, but among like tellurides it did worse than assuming none. Other temperatures are unchecked, and many such glasses soften or crystallise below 600 K.", "at_300_k_w_per_m_k": 0.116, "along_x_y_and_z_at_300_k_w_per_m_k": [0.132, 0.0996, 0.116], "by_temperature_w_per_m_k": {"100 K": 0.106, "150 K": 0.112, "200 K": 0.114, "250 K": 0.115, "300 K": 0.116, "400 K": 0.117, "500 K": 0.117, "600 K": 0.117}}, "dielectric_response": {"method": "Perturbation theory in r²SCAN+rVV10 by our DFT code, on one shifted k-point, with the ions' part from the harmonic modes at Γ. One soft mode can dominate that part in a cell.", "known_error": "These weren't checked against measurements, and defect levels in a quenched cell's gap can inflate them. In 99 chalcogenide cells the electronic constant was a median 6% above that of a method in VASP, and the static one 9%.", "electronic_dielectric_constant": 6.89, "static_dielectric_constant": 9.72, "mean_born_charges_e": {"Ge": 2.2, "Se": -0.22}}, "run_times": ["r²SCAN+rVV10 relaxation, perturbation theory with a field and Allen–Feldman sums in our DFT code (100 atoms): 1,438 s on 16 vCPUs (AMD EPYC)."]}